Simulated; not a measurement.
{"formula": "BiOCl", "space_group": "P4/nmm", "property": "a calculation that gave no result", "of": "relaxed structure and ground state", "method": {"name": "AM05", "program": "VASP 6.6.1", "in_general": "The crystal is relaxed with density functional theory in VASP, a plane-wave PAW code, using AM05, a GGA functional, with spin. DFT starts from a learned potential's guess (PET-MAD or PET-OMat) where that lies near the starting structure, and from the starting structure too where the guess goes far. A few collinear magnetic orders are tried wherever a moment survives, and the relaxation keeps the starting symmetry unless such an order lowers it. All this is at 0 K, for perfectly ordered crystals, without zero-point energy, spin–orbit coupling, a Hubbard U or long-range dispersion forces. VASP gives the energies, forces and stresses, and our own optimiser moves the atoms and the cell, with the stress corrected for the finite cutoff."}, "notes": ["Its times may leave out other runs that it had begun."], "structure": {"relaxed_in": null, "starting_structure": "a measured one from the Crystallography Open Database", "before_relaxation": {"space_group": "P4/nmm", "origin_choice": 2, "cell": {"a": 3.886, "c": 7.349}, "sites": [["Bi", "2c", 0.25, 0.25, 0.171], ["O", "2a", 0.75, 0.25, 0], ["Cl", "2c", 0.25, 0.25, 0.6472]]}}, "notes_on_the_results": {"notes": ["The electrons did not reach self-consistency."]}, "run_times": {"this_calculation": ["VASP, AM05 single point (6 atoms, 75 k-points, spin-polarised, light settings): 24 s on 16 vCPUs (AMD EPYC).", "The learned potential PET-OMat, finite-difference Hessian to precondition DFT's relaxation, 3 runs (6 atoms): 9 to 12 s each on 4 vCPUs, summing to 32 s.", "VASP, AM05 relaxation, 2 runs (6 atoms): 4.2 min (75 k-points, 16 steps) and 6.9 min (32 k-points, 7 steps) on 16 vCPUs.", "VASP, AM05 relaxation, with its SCF unconverged, 2 runs (6 atoms, 32 k-points): 7.7 to 10 min each on 16 vCPUs (AMD EPYC).", "VASP, check of an input that wasn't run, unfinished: 2 s on 16 vCPUs (Intel Xeon).", "Together these used 7.8 vCPU-hours."]}}